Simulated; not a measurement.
{"formula": "SrTiO3", "space_group": "Pm-3m", "property": "a dopant's or impurity's charge states, levels and formation energy", "of": {"defect": "Fe on Sr's site"}, "series": ["Guests on Sr's site in SrTiO3 (Pm-3m)", "Fe on Sr's site in different crystals"], "results": {"r²SCAN": {"method": {"name": "r²SCAN supercell at one k-point, searched from several starting structures in PBEsol, corrected for its size, and set against HSE06's band edges, with the energies of the states that are stable or nearly so from a larger supercell of 130 atoms", "program": "VASP 6.6.1 for the supercells and the alignment of the band edges, and our DFT code for the host's permittivities, gap in HSE06 and competing phases, with our own scripts for the search, the relaxations and the size correction", "known_error": "As it's run here, against 45 measured levels of 3d metals on a site (19 in Si or Ge), this method was 0.21 eV off on average, or 17% of the gap (101% at worst), and mostly too high, where guessing mid-gap is 24% off. Any that it didn't find in the gap (8) count as at its edge. That missed our pass mark, since it often mistook the change from one guest to another. As it's run here, 30 levels of 3d metals were 0.19 eV from measured ones on average, or 22% of their mean depth, and mostly too high. Any that it didn't find in the gap (1) count as at its edge. The tests of the method as it's run here weren't blind: the calculation, and our rules for which values count, were refined after results on those cases had been seen, though nothing was fitted to them. With earlier builds and no larger supercell, a blind test passed our mark on 28 levels of Ti to Cu, nearly all in tetrahedral semiconductors, whose depths were 0.18 eV from measured ones on average (21% of the mean depth), though both in gaps of over 3.5 eV were 0.8 eV too high. Formation energies were checked only for 8 interstitial 3d metals in Si, and were 0.43 eV (16%) from measured ones on average, and mostly too low.", "formation_energies": "They are VASP's, all lowered by 0.13 eV, which is our DFT code's difference from it on single points at a charge of +1, each with its own elements. That is because VASP's PAW files here are lighter. At a charge of −1 the shifted energy still lies about 0.16 eV below our DFT code's."}, "values": {"host_band_gap_in_HSE06_eV": 3.33, "stable_charges": [2, 1, 0, -1], "transition_levels": [{"charges": "+2/+1", "above_valence_band_eV": 1.23, "below_conduction_band_eV": 2.11}, {"charges": "+1/0", "above_valence_band_eV": 2.27, "below_conduction_band_eV": 1.07}, {"charges": "0/-1", "above_valence_band_eV": 3.16, "below_conduction_band_eV": 0.17}], "formation_energy_with_fermi_level_at_valence_band_top_eV": {"+2": -2.17, "+1": -0.94, "0": 1.33, "-1": 4.48}, "formation_energy_with_fermi_level_in_mid_gap_eV": 0.73, "growth_for_these_energies": {"favours_the_defect": "most", "chemical_potentials_from_elements_at_0_K_eV": {"Fe": 0.0, "Sr": -4.37}, "in_equilibrium_with": ["elemental Fe", "solid Fe₃O₄ from the Materials Project", "solid TiO₂ from the Materials Project"]}, "unpaired_electrons": {"+2": 4, "+1": 5, "0": 4, "-1": 3}, "capture_of_a_carrier": {"charge_before": 2, "captures": "electron", "zero_phonon_line_eV": 2.11, "relaxation_energy_eV": 1.11, "mean_phonon_energy_meV": 71, "huang_rhys_factor": 15.6, "classical_barrier_to_nonradiative_capture_eV": 0.22, "emission_peak_if_radiative_eV": 1.0, "emission_width_at_300_K_eV": 0.7}, "further_charges_may_be_stable": true}, "bader_charges": {"method": "Bader's partition of r²SCAN's density in our DFT code, on VASP's structures and spins, in units of e. They are usually much smaller than formal charges.", "by_the_cell's_charge": {"+2": {"guest": 1.86, "atom_that_it_replaces": 1.63, "nearest_neighbours": [{"element": "O", "count": 5, "mean_charge": -1.21, "in_the_perfect_crystal": -1.32}]}, "+1": {"guest": 1.8, "atom_that_it_replaces": 1.63, "nearest_neighbours": [{"element": "O", "count": 5, "mean_charge": -1.3, "in_the_perfect_crystal": -1.32}]}, "0": {"guest": 1.45, "atom_that_it_replaces": 1.63, "nearest_neighbours": [{"element": "O", "count": 5, "mean_charge": -1.32, "in_the_perfect_crystal": -1.32}]}, "−1": {"guest": 1.22, "atom_that_it_replaces": 1.63, "nearest_neighbours": [{"element": "O", "count": 5, "mean_charge": -1.33, "in_the_perfect_crystal": -1.32}]}}}, "second_code": {"method": "Our DFT code repeated the stable states in r²SCAN as single points on VASP's structures and spins, with its own PAW files and its own energies of the elements. It then searched each for a lower electronic state, with the spin free and the atoms held. The structures, the band edges, any change in a larger supercell and any hydrogen-like estimate are taken from the first calculation, so those aren't checked.", "levels_above_valence_band": {"(+2/+1)": {"VASP_eV": 1.23, "dft_eV": 1.33, "difference_as_percent_of_the_gap": 3.3}, "(+1/0)": {"VASP_eV": 2.27, "dft_eV": 2.36, "difference_as_percent_of_the_gap": 3.0}, "(0/−1)": {"VASP_eV": 3.16, "dft_eV": 3.22, "difference_as_percent_of_the_gap": 1.9}}, "formation_energy_from_the_elements_in_mid_gap": {"VASP_eV": 5.22, "dft_eV": 5.09, "difference_as_percent": -2.4}, "search_by_charge": {"+2": "It found no state more than 0.05 eV lower.", "+1": "It found no state more than 0.05 eV lower.", "0": "It found no state more than 0.05 eV lower.", "−1": "It found no state more than 0.05 eV lower."}}}, "HSE06": {"method": {"name": "HSE06 supercell at one k-point, with the atoms relaxed from where r²SCAN left them after a search in PBEsol, and also from where the other hybrid did, and corrected for its size, with r²SCAN's changes of energy in a larger supercell of 130 atoms", "program": "Our DFT code, after the semilocal runs in VASP 6.6.1, with our own scripts for the search, the relaxations and the size correction", "known_error": "As it's run here, against 45 measured levels of 3d metals on a site (19 in Si or Ge), this method was 0.18 eV off on average, or 16% of the gap (101% at worst), where guessing mid-gap is 24% off. Any that it didn't find in the gap (7) count as at its edge. That missed our pass mark, since it often mistook the change from one guest to another. As it's run here, 30 levels of 3d metals were 0.18 eV from measured ones on average, or 21% of their mean depth. Any that it didn't find in the gap (5) count as at its edge. The tests of the method as it's run here weren't blind: the calculation, and our rules for which values count, were refined after results on those cases had been seen, though nothing was fitted to them."}, "values": {"host_band_gap_eV": 3.33, "stable_charges": [2, 1, 0], "transition_levels": [{"charges": "+2/+1", "above_valence_band_eV": 0.76, "below_conduction_band_eV": 2.57}, {"charges": "+1/0", "above_valence_band_eV": 2.05, "below_conduction_band_eV": 1.28}], "capture_of_a_carrier": {"charge_before": 0, "captures": "hole", "zero_phonon_line_eV": 2.05, "relaxation_energy_eV": 1.07, "mean_phonon_energy_meV": 62, "huang_rhys_factor": 17.3, "classical_barrier_to_nonradiative_capture_eV": 0.22, "emission_peak_if_radiative_eV": 0.98, "emission_width_at_300_K_eV": 0.67}}}, "DD-RSH-CAM": {"method": {"name": "DD-RSH-CAM supercell at one k-point, with the atoms relaxed from where r²SCAN left them after a search in PBEsol, and also from where the other hybrid did, and corrected for its size, with r²SCAN's changes of energy in a larger supercell of 130 atoms", "program": "Our DFT code, after the semilocal runs in VASP 6.6.1, with our own scripts for the search, the relaxations and the size correction", "known_error": "As it's run here, against 42 measured levels of 3d metals on a site (19 in Si or Ge), this method was 0.23 eV off on average, or 19% of the gap (89% at worst), where guessing mid-gap is 24% off. Any that it didn't find in the gap (7) count as at its edge. That missed our pass mark, since it often mistook the change from one guest to another. It gave no value for 3 more. As it's run here, 27 levels of 3d metals were 0.44 eV from measured ones on average, or 51% of their mean depth. We count that as a miss. Any that it didn't find in the gap (7) count as at its edge. It gave no value for 3 more, which may be the harder ones. The tests of the method as it's run here weren't blind: the calculation, and our rules for which values count, were refined after results on those cases had been seen, though nothing was fitted to them."}, "values": {"host_band_gap_eV": 4.27, "stable_charges": [2, 1, 0, -2], "transition_levels": [{"charges": "+2/+1", "above_valence_band_eV": 0.75, "below_conduction_band_eV": 3.52}, {"charges": "+1/0", "above_valence_band_eV": 2.84, "below_conduction_band_eV": 1.42}, {"charges": "0/-2", "above_valence_band_eV": 3.69, "below_conduction_band_eV": 0.58}], "capture_of_a_carrier": {"charge_before": 0, "captures": "hole", "zero_phonon_line_eV": 2.84, "relaxation_energy_eV": 1.37, "mean_phonon_energy_meV": 60, "huang_rhys_factor": 22.8, "classical_barrier_to_nonradiative_capture_eV": 0.4, "emission_peak_if_radiative_eV": 1.47, "emission_width_at_300_K_eV": 0.75}}}}, "agreement": "The functionals r²SCAN, HSE06 and DD-RSH-CAM agree that this defect can turn positive (a donor level), but not on whether it can also turn negative (an acceptor level): in r²SCAN it is stable at a charge of +2, +1, 0 and −1; in HSE06 at +2, +1 and 0; in DD-RSH-CAM at +2, +1, 0 and −2. A level counts here however deep it is, and needn't dope the crystal. In HSE06 a state at a disputed charge isn't counted, so that difference may not be real. Further charges may be stable in r²SCAN. Of the levels that can be compared, (+2/+1) differs most: r²SCAN, HSE06 and DD-RSH-CAM put it 37%, 23% and 18% of the way up their gaps, and differ by 19% of the gap. These results aren't independent: the hybrids start from r²SCAN's structures and spins, or from each other's, and try no other charge, and r²SCAN takes HSE06's band edges. At a charge of +2 their spins differ, with a net moment of 4 μB in r²SCAN, 4 μB in HSE06 and 6 μB in DD-RSH-CAM. At a charge of −2 their spins differ, with a net moment of 0 μB in r²SCAN, 2 μB in HSE06 and 4 μB in DD-RSH-CAM.", "formation_energy_from_the_elements_in_mid_gap": {"about": "The guest comes from its element at 0 K, and any atom that it replaces returns to its own, so no compound limits their chemical potentials. The Fermi level is in the middle of HSE06's gap, and each method has its own lowest charge there. The elements have r²SCAN's structures and magnetic orders in each method, but for weak moments and moves worth under 0.05 eV, and any change that r²SCAN found in a larger supercell is added in each. Unless it's noted otherwise, the r²SCAN and rev-vdW-DF2 values are VASP's, shifted by our DFT code's difference from it on single points in r²SCAN. The HSE06 value comes from the same code and supercells as its levels, with no dispersion forces. The rev-vdW-DF2 value comes from single points in VASP on r²SCAN's structures and spins, at each charge within 0.5 eV of the lowest in r²SCAN. HSE06's and rev-vdW-DF2's formation energies haven't been checked against measurements. HSE06's value rests on elemental Fe, and a hybrid is poorly suited to a magnetic metal.", "r²SCAN": {"program": "VASP, shifted towards our DFT code", "charge": 1, "energy_eV": 5.09}, "HSE06": {"program": "our DFT code", "charge": 1, "energy_eV": 4.2, "by_charge_with_fermi_level_at_valence_band_top_eV": {"+2": 1.78, "+1": 2.53, "0": 4.59}}, "rev-vdW-DF2": {"program": "VASP, shifted towards our DFT code", "charge": 1, "energy_eV": 5.62}, "agreement": {"on_the_sign": "they agree", "spread_eV": 1.42, "spread_as_percent_of_the_mean_size": 29}}, "explaining_quantities": {"about": "These are for the first supercell, and the charges that came out stable, except those whose energy is only an estimate. Each functional relaxes from the last one's structure, and stops once it's predicted to gain under 8 meV more (16 in r²SCAN, after its first step), so distances may be a few hundredths of an Å off its own minimum, or still the last one's. One k-point can split bonds that should be equal, by as much as 6% for a soft centre in a narrow gap, and so a splitting of that size doesn't show a real distortion. A guest's move off its site may be false too. Orbitals are Kohn–Sham ones at the supercell's one k-point, which misses the band edges, and count from that functional's own valence-band top with no correction for the cell's charge, so they aren't transition levels. The nearest atoms needn't all be bonded.", "host_band_edges_on_r²SCAN's_structure_with_the_mean_potentials_aligned": {"r²SCAN": {"valence_band_top_eV": 0.0, "conduction_band_bottom_eV": 2.24}, "HSE06": {"valence_band_top_eV": -0.7, "conduction_band_bottom_eV": 2.63}}, "r²SCAN": {"moments_and_shares": "within VASP's atomic spheres", "nearest_atoms_of_the_replaced_atom_Å": {"O": [2.76, 2.76, 2.76, 2.76, 2.76, 2.76, 2.76, 2.76, 2.76, 2.76, 2.76, 2.76]}, "by_charge": {"+2": {"nearest_atoms_Å": {"O": [1.87, 1.88, 1.89, 1.89, 1.99, 3.24, 3.25], "Ti": [2.75, 2.75, 3.52], "Sr": [3.33, 3.34]}, "guest_off_its_site_Å": 1.07, "largest_move_of_a_host_atom_Å": 0.59, "the_cell's_moment_μB": 4, "moment_on_the_guest_μB": 3.36, "highest_filled_orbital": {"eV": -0.36, "percent_on_the_guest": 0}, "lowest_empty_orbital": {"eV": 1.02, "percent_on_the_guest": 42}}, "+1": {"nearest_atoms_Å": {"O": [1.97, 2.02, 2.02, 2.04, 2.04, 3.17, 3.18], "Ti": [2.78, 2.78, 3.47], "Sr": [3.35, 3.36]}, "guest_off_its_site_Å": 1.01, "largest_move_of_a_host_atom_Å": 0.45, "the_cell's_moment_μB": 5, "moment_on_the_guest_μB": 4.04, "highest_filled_orbital": {"eV": 0.03, "percent_on_the_guest": 27}, "lowest_empty_orbital": {"eV": 1.55, "percent_on_the_guest": 87}}, "0": {"nearest_atoms_Å": {"O": [2.07, 2.1, 2.1, 2.12, 2.13, 3.15, 3.17], "Ti": [2.72, 2.76, 3.46], "Sr": [3.37, 3.38]}, "guest_off_its_site_Å": 0.96, "largest_move_of_a_host_atom_Å": 0.39, "the_cell's_moment_μB": 4, "moment_on_the_guest_μB": 3.62, "highest_filled_orbital": {"eV": 1.69, "percent_on_the_guest": 82}, "lowest_empty_orbital": {"eV": 2.62, "percent_on_the_guest": 30}}, "-1": {"nearest_atoms_Å": {"O": [2.07, 2.17, 2.18, 2.2, 2.2, 3.14, 3.16], "Ti": [2.65, 2.66, 3.48], "Sr": [3.34, 3.35]}, "guest_off_its_site_Å": 1.02, "largest_move_of_a_host_atom_Å": 0.33, "the_cell's_moment_μB": 3, "moment_on_the_guest_μB": 3.32, "highest_filled_orbital": {"eV": 2.35, "percent_on_the_guest": 64}, "lowest_empty_orbital": {"eV": 2.66, "percent_on_the_guest": 5}}}}, "HSE06": {"moments_and_shares": "Hirshfeld's and Voronoi's, in our DFT code", "nearest_atoms_of_the_replaced_atom_Å": {"O": [2.76, 2.76, 2.76, 2.76, 2.76, 2.76, 2.76, 2.76, 2.76, 2.76, 2.76, 2.76]}, "by_charge": {"+2": {"nearest_atoms_Å": {"O": [1.87, 1.87, 1.88, 1.89, 1.97, 3.26, 3.27], "Ti": [2.73, 2.74, 3.52], "Sr": [3.29, 3.31]}, "guest_off_its_site_Å": 1.11, "largest_move_of_a_host_atom_Å": 0.6, "the_cell's_moment_μB": 4, "moment_on_the_guest_μB": 3.52, "highest_filled_orbital": {"eV": -0.4, "percent_on_the_guest": 0}, "lowest_empty_orbital": {"eV": 1.98, "percent_on_the_guest": 34}}, "+1": {"nearest_atoms_Å": {"O": [1.94, 2.01, 2.02, 2.03, 2.04, 3.18, 3.21], "Ti": [2.78, 2.78, 3.46], "Sr": [3.34, 3.35]}, "guest_off_its_site_Å": 1.03, "largest_move_of_a_host_atom_Å": 0.46, "the_cell's_moment_μB": 5, "moment_on_the_guest_μB": 4.18, "highest_filled_orbital": {"eV": -0.25, "percent_on_the_guest": 10}, "lowest_empty_orbital": {"eV": 3.15, "percent_on_the_guest": 76}}, "0": {"nearest_atoms_Å": {"O": [2.07, 2.09, 2.09, 2.24, 2.25, 3.09, 3.12, 3.43], "Ti": [2.81, 2.82], "Sr": [3.4, 3.4]}, "guest_off_its_site_Å": 0.88, "largest_move_of_a_host_atom_Å": 0.41, "the_cell's_moment_μB": 4, "moment_on_the_guest_μB": 3.65, "highest_filled_orbital": {"eV": 0.99, "percent_on_the_guest": 85}, "lowest_empty_orbital": {"eV": 3.85, "percent_on_the_guest": 0}}}}, "DD-RSH-CAM": {"moments_and_shares": "Hirshfeld's and Voronoi's, in our DFT code", "nearest_atoms_of_the_replaced_atom_Å": {"O": [2.76, 2.76, 2.76, 2.76, 2.76, 2.76, 2.76, 2.76, 2.76, 2.76, 2.76, 2.76]}, "by_charge": {"+2": {"nearest_atoms_Å": {"O": [1.94, 1.97, 1.98, 2.0, 2.07, 3.11, 3.17], "Ti": [2.72, 2.88, 3.38], "Sr": [3.34, 3.38]}, "guest_off_its_site_Å": 1.05, "largest_move_of_a_host_atom_Å": 0.53, "the_cell's_moment_μB": 6, "moment_on_the_guest_μB": 4.36, "highest_filled_orbital": {"eV": -0.38, "percent_on_the_guest": 0}, "lowest_empty_orbital": {"eV": 2.6, "percent_on_the_guest": 2}}, "+1": {"nearest_atoms_Å": {"O": [1.93, 2.02, 2.02, 2.03, 2.03, 3.17, 3.19], "Ti": [2.78, 2.78, 3.47], "Sr": [3.35, 3.35]}, "guest_off_its_site_Å": 1.03, "largest_move_of_a_host_atom_Å": 0.45, "the_cell's_moment_μB": 5, "moment_on_the_guest_μB": 4.38, "highest_filled_orbital": {"eV": -0.33, "percent_on_the_guest": 1}, "lowest_empty_orbital": {"eV": 4.8, "percent_on_the_guest": 30}}, "0": {"nearest_atoms_Å": {"O": [2.11, 2.11, 2.13, 2.27, 2.28, 3.06, 3.08, 3.38, 3.39, 3.39], "Ti": [2.85, 2.85]}, "guest_off_its_site_Å": 0.83, "largest_move_of_a_host_atom_Å": 0.36, "the_cell's_moment_μB": 4, "moment_on_the_guest_μB": 3.75, "highest_filled_orbital": {"eV": 0.44, "percent_on_the_guest": 83}, "lowest_empty_orbital": {"eV": 4.79, "percent_on_the_guest": 0}}, "-2": {"nearest_atoms_Å": {"O": [2.05, 2.06, 2.06, 2.06, 2.98, 3.03, 3.06], "Ti": [2.96, 2.98, 2.98, 3.0], "Sr": [3.04]}, "guest_off_its_site_Å": 1.03, "largest_move_of_a_host_atom_Å": 0.16, "the_cell's_moment_μB": 4, "moment_on_the_guest_μB": 3.71, "highest_filled_orbital": {"eV": 2.27, "percent_on_the_guest": 0}, "lowest_empty_orbital": {"eV": 4.89, "percent_on_the_guest": 1}}}}}, "structure": {"host": {"relaxed_in": "r²SCAN", "relaxed_by": "our DFT code", "cell": {"a": 3.907}, "sites": [["Sr", "1a", 0, 0, 0], ["Ti", "1b", 0.5, 0.5, 0.5], ["O", "3c", 0, 0.5, 0.5]], "starting_structure": "a measured one from the Crystallography Open Database"}, "defect_in_r²SCAN": {"supercell_vectors_Å": [[3.907, 7.813, 3.907], [3.907, 3.907, -7.813], [-3.907, 7.813, -3.907]], "the_16_nearest_atoms_from_the_guest_by_charge_Å": {"+2": [["O", 1.4, 0.99, -0.75], ["O", 1.4, -0.74, 1.01], ["O", -1.41, 1.02, -0.74], ["O", -1.43, -0.74, 0.99], ["O", -0.01, 1.39, 1.42], ["Ti", -2.05, 1.29, 1.3], ["Ti", 2.04, 1.3, 1.31], ["O", -0.01, -3.04, 1.12], ["O", -0.01, 1.1, -3.06], ["Sr", 0.01, 3.25, -0.72], ["Sr", 0.0, -0.73, 3.26], ["Ti", -1.86, 1.15, -2.76], ["Ti", -1.85, -2.76, 1.17], ["O", -2.11, -0.77, -2.74], ["Ti", 1.91, 1.2, -2.76], ["Ti", 1.92, -2.77, 1.21]], "+1": [["O", -0.01, 1.38, 1.4], ["O", 1.53, 1.09, -0.73], ["O", 1.53, -0.72, 1.1], ["O", -1.54, 1.12, -0.72], ["O", -1.57, -0.72, 1.08], ["Ti", 2.05, 1.33, 1.33], ["Ti", -2.07, 1.31, 1.32], ["O", -0.01, -2.95, 1.16], ["O", -0.01, 1.14, -2.97], ["Sr", 0.01, 3.28, -0.68], ["Sr", 0.0, -0.7, 3.29], ["Ti", -1.87, 1.23, -2.66], ["Ti", -1.86, -2.66, 1.24], ["Ti", 1.92, 1.24, -2.66], ["O", -2.11, -0.73, -2.71], ["Ti", 1.93, -2.66, 1.25]], "0": [["O", -1.47, 1.46, -0.02], ["O", 0.71, 1.19, 1.58], ["O", -1.18, -0.69, -1.6], ["O", -1.17, -0.7, 1.63], ["O", 0.71, 1.18, -1.62], ["Ti", -1.33, 1.31, 1.97], ["Ti", -1.33, 1.33, -2.02], ["O", -1.21, -2.91, 0.0], ["O", 2.94, 1.2, -0.01], ["Sr", 0.68, 3.31, -0.03], ["Sr", -3.31, -0.68, -0.01], ["Ti", 2.62, 1.28, 1.88], ["Ti", -1.27, -2.61, -1.91], ["O", 2.69, -0.69, 2.09], ["Ti", 2.62, 1.25, -1.93], ["Ti", -1.28, -2.63, 1.91]], "-1": [["O", -1.47, 1.46, 0.01], ["O", 0.74, 1.18, -1.66], ["O", -1.2, -0.73, -1.67], ["O", 0.73, 1.2, 1.68], ["O", -1.18, -0.73, 1.7], ["Ti", -1.26, 1.27, -1.96], ["Ti", -1.27, 1.26, 1.97], ["O", -1.16, -2.92, 0.02], ["O", 2.95, 1.15, 0.01], ["Sr", -3.26, -0.72, 0.01], ["Sr", 0.73, 3.27, 0.0], ["Ti", -1.22, -2.65, -1.89], ["Ti", 2.64, 1.23, 1.9], ["Ti", 2.65, 1.21, -1.92], ["Ti", -1.23, -2.65, 1.93], ["O", 0.72, -2.72, -2.09]]}}}, "notes": {"on all the methods": ["The perfect crystal gains by a distortion that a defect or a carrier set off in another calculation, so it is probably unstable at 0 K. These numbers count from the undistorted form, and a state whose cell has taken up that distortion comes out too low.", "Charges from +2 to −2 were calculated, in a supercell of 60 atoms whose images lie 9.6 Å apart. There, at one mean-value k-point, away from Γ, VASP relaxed 80 defect structures with PBEsol, and then, with r²SCAN, the best at each charge that the defect held. A relaxation stops, often at its first step in the second functional, once it is predicted to gain under 4 meV more in the first or 8 meV in the second (16 after its first step), and that gain is counted. One that runs out of steps may have up to 50 meV left. The size correction (after Kumagai and Oba) uses a static permittivity taken as over 200. In our DFT code's perturbation theory with r²SCAN a polar vibration is imaginary, at 91i cm⁻¹, so the crystal has no static permittivity of its own, and that vibration is taken as real and very soft. Of the structures in PBEsol, 48 began from random distortions, at charges of +2, +1, 0 and −1. Where PBEsol left other forms near the best there, the lowest few were relaxed in r²SCAN too. Last, two in PBEsol began from the best structure of a nearby charge. That stage found no clearly lower state that is counted. Since the first supercell's size can decide between close structures, five more of them, at charges of 0 and −1, were relaxed in r²SCAN in a larger one too. Of those, two gave no usable energy. No clearly lower state came of that.", "An electron that might trap itself beside it wasn't sought.", "Only the nearest neighbours are listed, so longer bonds may be left out.", "Every value leaves out spin–orbit coupling, which in r²SCAN narrows the host's gap by 0.02 eV (1%).", "The host was relaxed with its symmetry kept. On a coarser k-mesh that both codes took, VASP's gap with the supercell's PAW files differs from our DFT code's in HSE06 by −0.077 eV (−2.3%), and in DD-RSH-CAM by −0.089 eV (−2.1%). The conduction-band bottom is set by our DFT code's gap, so depths below it from VASP's cells would change by as much against VASP's own.", "DD-RSH-CAM's share of exact exchange comes from the electronic permittivity in r²SCAN, and wasn't made self-consistent. Fitted to the screening in the random-phase approximation on r²SCAN's bands, its inverse range is 1.43 Å⁻¹.", "The search can still miss a lower structure. In 91 settled defects of a random sample, twelve further random starting structures at each charge that they held lowered the least energy at some Fermi level by over 0.1 eV in 11, in r²SCAN's first supercell. The median of those falls was 0.4 eV (17% of the gap), and the largest 1.9 eV. Counting unstable charges too, 27 of 424 states fell by over 0.1 eV. This record's values include no such further random structures.", "To scale any error here, 0.1 eV is 3% of this crystal's gap in HSE06. The tests and other runs of ours that the methods' notes cite mostly used earlier builds of the programs."], "on r²SCAN": ["At a charge of −2, HSE06's search found another spin lower, by up to 2.26 eV. That may not have been run or counted in r²SCAN, so its energy there may be too high, and a level wrong or missing.", "Aligned by the mean electrostatic potential, HSE06's valence-band top lies 0.70 eV below r²SCAN's, and its conduction-band bottom 0.39 eV above r²SCAN's, whose gap is 2.24 eV with the supercell's settings. Unless it is said below, a deep level stays put while those edges move, so its depth changes by that edge's shift.", "With r²SCAN, VASP also relaxed the states that are stable or nearly so in a larger supercell, of 130 atoms whose images lie 12.4 Å apart, and corrected them likewise. That changed their energies by −0.18 eV at +2, −0.12 eV at +1, −0.11 eV at 0 and −0.13 eV at −1. The results include those changes, while the structures and the relaxation that follows a capture are the first cell's. Any other charge takes the change of the nearest one that was repeated. Counting from the valence-band top, the first cell alone gave (+2/+1) at 1.17 eV; (+1/0) at 2.25 eV; (0/−1) at 3.17 eV. A still larger cell might move the formation energy by up to as much again, either way.", "At a charge of 0, with four unpaired electrons and 91% of the atoms' spin on one Fe, it has 5 O at 2.07 to 2.13 Å, where Sr had 12 O at 2.76 Å (of which 7 O are now 3.15 to 3.61 Å away), and lies 1.0 Å off the site. At a charge of −1, with three unpaired electrons and 81% of the atoms' spin on one Fe, it has 5 O at 2.07 to 2.20 Å, where Sr had 12 O at 2.76 Å (of which 7 O are now 3.14 to 3.65 Å away), and lies 1.0 Å off the site. At a charge of +1, with five unpaired electrons and 84% of the atoms' spin on one Fe, it has 5 O at 1.97 to 2.04 Å, where Sr had 12 O at 2.76 Å (of which 7 O are now 3.17 to 3.68 Å away), and lies 1.0 Å off the site. At a charge of +2, with four unpaired electrons and 87% of the atoms' spin on one Fe, it has 5 O at 1.87 to 1.99 Å, where Sr had 12 O at 2.76 Å (of which 7 O are now 3.24 to 3.76 Å away), and lies 1.1 Å off the site.", "At a charge of +2 the defect can capture an electron from the conduction-band bottom, which frees 2.11 eV. The atoms then move, by 1.8 amu^½ Å in mass-weighted distance, and give 1.11 eV to phonons, so the emission peaks at 1.00 eV. Of that relaxation, 0.29 eV is the correction for the cell's size, mostly for the ions' polarisation beyond it. The motion and its forces are only those within the cell. By the forces that set off that motion, the phonons' mean energy is 71 meV, and so the Huang–Rhys factor is 16. That makes the band 0.66 eV wide at half its height in the cold, and 0.70 eV at 300 K. The two states' parabolas cross 0.22 eV up, which is the classical barrier to capture without light. Any error in HSE06's gap passes into these energies. Stiff modes rule the phonons' mean energy, so the Huang–Rhys factor is a lower bound. This isn't the light of a transition within Fe's own d or f shells, which wasn't calculated. In our tests of an earlier version of this method in GaN, emission peaks were 0.15 to 0.9 eV too low, or 4 to 26% of its gap.", "Where Fe has a partly filled d or f shell, its levels are less sure, since r²SCAN misplaces such a shell.", "No formation energy is given at a charge of −2, where the spin that lay lowest in PBEsol had some of its charge in a band, so that the one that was kept may be an excited state.", "O₂ is taken as no richer than at 1000 K and 1 bar, and all else is at 0 K. With the Fermi level less than 1.08 eV above the valence-band top its energy is below zero, so it would form until it had pushed the Fermi level back.", "The level (0/−1) lies inside r²SCAN's own conduction band, and would leave the gap if it moved with that edge to HSE06's. In such a compound of Ti, HSE06's gap may be too wide as well as too narrow, and the levels' depths err with it. The edges' error also passes into the formation energies of charged states, and of those with a shallow or localised carrier.", "The chemical potentials rest on energies at 0 K in r²SCAN, by our DFT code, of the elements, the host and any competing phases, each relaxed within its symmetry and searched for lower magnetic states in small cells. Those phases were picked from lists of known and predicted crystals by earlier calculations and learned potentials' estimates, so one may have been missed. Unmeasured cells that seem to be only the host with a little of the guest weren't counted."], "on HSE06": ["Our DFT code then relaxed the perfect cell and eight of the defect's structures in HSE06, on the same lattice. The perfect cell's atoms hardly moved. The valence-band top is the perfect cell's highest level, moved by HSE06's step from its k-point to the true top, and the gap of 3.3 eV is HSE06's by our DFT code.", "At each structure's end our DFT code searched for a lower electronic state, with the net spin free. The atoms were held in that search, so it can miss a state that is lower only once they have moved. At a charge of −2 the state that counts is that search's, with two unpaired electrons, and lies 2.26 eV below the state with no net spin from which the search began, which is part of its gain on relaxing.", "At a charge of +2 the defect was also relaxed from the structure and spin that it has in DD-RSH-CAM, which gave no clearly lower state that it holds tightly. At a charge of −2 the defect was also relaxed from the structure and spin that it has in DD-RSH-CAM, which gave no clearly lower state that it holds tightly.", "With r²SCAN, VASP also relaxed the states that are stable or nearly so in a larger supercell, of 130 atoms whose images lie 12.4 Å apart, and corrected them likewise. That changed their energies by −0.18 eV at +2, −0.12 eV at +1, −0.11 eV at 0 and −0.13 eV at −1. HSE06 wasn't run in that cell, and its energies at those charges are given the same changes. Any other charge takes the change of the nearest one that was repeated.", "As the Fermi level rises through the gap, the defect's charge goes from +2 to +1, then 0. (+2/+1) lies 0.76 eV above the valence-band top and 2.57 eV below the conduction-band bottom. (+1/0) lies 2.05 eV above the valence-band top and 1.28 eV below the conduction-band bottom. No negative state was found to be stable in the gap (though the crossing (0/−1) lies only 0.19 eV inside the conduction band).", "Counting from the valence-band top, the study from r²SCAN's energies, in the same gap, has (+2/+1) at 1.23 eV; (+1/0) at 2.27 eV; (0/−1) at 3.16 eV.", "At a charge of 0, with four unpaired electrons and 91% of the atoms' spin on one Fe, it has 5 O at 2.07 to 2.25 Å, where Sr had 12 O at 2.76 Å (of which 7 O are now 3.09 to 3.59 Å away), and lies 0.9 Å off the site. At a charge of +1, with five unpaired electrons and 84% of the atoms' spin on one Fe, it has 5 O at 1.94 to 2.04 Å, where Sr had 12 O at 2.76 Å (of which 7 O are now 3.18 to 3.76 Å away), and lies 1.0 Å off the site. At a charge of +2, with four unpaired electrons and 87% of the atoms' spin on one Fe, it has 5 O at 1.87 to 1.97 Å, where Sr had 12 O at 2.76 Å (of which 7 O are now 3.26 to 3.83 Å away), and lies 1.1 Å off the site.", "The defect's own relaxation in HSE06 gained 0.11 eV at +2, 0.09 eV at +1, 0.14 eV at 0, 0.23 eV at −1 and 2.45 eV at −2.", "At a charge of 0 the defect can capture a hole from the valence-band top, which frees 2.05 eV. The atoms then move, by 2.1 amu^½ Å in mass-weighted distance, and give 1.07 eV to phonons, so the emission peaks at 0.98 eV. Of that relaxation, 0.39 eV is the correction for the cell's size, mostly for the ions' polarisation beyond it. The motion and its forces are only those within the cell. By the forces that set off that motion, the phonons' mean energy is 62 meV, and so the Huang–Rhys factor is 17. That makes the band 0.61 eV wide at half its height in the cold, and 0.67 eV at 300 K. The two states' parabolas cross 0.22 eV up, which is the classical barrier to capture without light. Any error in HSE06's gap passes into these energies. The two charges' structures weren't found in matching places and orientations, and copies that are alike in the crystal can differ in energy in this supercell at its one k-point. So the final state was relaxed again from its copy nearest the initial structure, and ended 0.10 eV higher. The forces lead towards that copy, so the relaxation and distance above are to it. Stiff modes rule the phonons' mean energy, so the Huang–Rhys factor is a lower bound. This isn't the light of a transition within Fe's own d or f shells, which wasn't calculated. This hybrid's light, as it's calculated here, wasn't checked against measurement.", "Where Fe has a partly filled d or f shell, its levels are less sure, since its starting structures and spins come from semilocal functionals, and a hybrid too can misplace such a shell.", "These further numbers aren't settled. Another state at a charge of −2 isn't counted, since a carrier is held only weakly or loosely, and a distortion that wasn't calculated might trap it. If it is counted, then by HSE06's own states, at +2, +1, 0, −1 and −2, the uncounted state at a charge of −2 misses being stable by 0.40 eV. The energy of so spread an electron depends on the cell. At its one k-point, the perfect crystal's lowest empty level lies 0.43 eV above the conduction-band bottom, and the electron gains up to 0.18 eV by exchange with itself.", "In such a compound of Ti, HSE06's gap may be too wide as well as too narrow, and the levels' depths err with it."], "on DD-RSH-CAM": ["Our DFT code then relaxed the perfect cell and eight of the defect's structures in DD-RSH-CAM, on the same lattice. The perfect cell's atoms hardly moved. The valence-band top is the perfect cell's highest level, moved by DD-RSH-CAM's step from its k-point to the true top, and the gap of 4.3 eV is DD-RSH-CAM's by our DFT code. DD-RSH-CAM's share of exact exchange falls from 100% at short range to 18% at long range, which is the inverse of the crystal's electronic permittivity, and is half way between at 0.3 Å. Where a band edge is made of d levels whose shell isn't full, DD-RSH-CAM's gap can be far too wide: by 1 to 3 eV in the monoxides from MnO to NiO (Liu et al., 2020, J. Phys.: Condens. Matter 32, 015502). In our tests it is 0.7 eV too wide in TiO₂, whose shell is empty, and in LiCoO₂, whose cobalt has no moment, it is 6.5 eV where HSE06 gives 4.2.", "At each structure's end our DFT code searched for a lower electronic state, with the net spin free. The atoms were held in that search, so it can miss a state that is lower only once they have moved. At a charge of +2 the state that counts is that search's, with six unpaired electrons, and lies 0.07 eV below the state with four unpaired electrons from which the search began, which is part of its gain on relaxing. At a charge of −2 the state that counts is that search's, with four unpaired electrons, and lies 4.04 eV below the state with no net spin from which the search began, which is part of its gain on relaxing.", "At a charge of +2 the defect was also relaxed from the structure and spin that it has in HSE06, which gave no clearly lower state that it holds tightly. At a charge of −2 the defect was also relaxed from the structure and spin that it has in HSE06, which gave no clearly lower state that it holds tightly.", "With r²SCAN, VASP also relaxed the states that are stable or nearly so in a larger supercell, of 130 atoms whose images lie 12.4 Å apart, and corrected them likewise. That changed their energies by −0.18 eV at +2, −0.12 eV at +1, −0.11 eV at 0 and −0.13 eV at −1. DD-RSH-CAM wasn't run in that cell, and its energies at those charges are given the same changes. Any other charge takes the change of the nearest one that was repeated.", "As the Fermi level rises through the gap, the defect's charge goes from +2 to +1, then 0, then −2. (+2/+1) lies 0.75 eV above the valence-band top and 3.52 eV below the conduction-band bottom. (+1/0) lies 2.84 eV above the valence-band top and 1.42 eV below the conduction-band bottom. (0/−2) lies 3.69 eV above the valence-band top and 0.58 eV below the conduction-band bottom. It takes more than one electron at once (negative U), and there the charge −1 lies 0.20 eV higher.", "Counting from the valence-band top, the study from r²SCAN's energies, in HSE06's gap of 3.3 eV, has (+2/+1) at 1.23 eV; (+1/0) at 2.27 eV; (0/−1) at 3.16 eV. That puts (+2/+1) 2.11 eV, (+1/0) 1.07 eV and (0/−1) 0.17 eV below HSE06's conduction-band bottom.", "At a charge of 0, with four unpaired electrons and 94% of the atoms' spin on one Fe, it has 5 O at 2.11 to 2.28 Å, where Sr had 12 O at 2.76 Å (of which 7 O are now 3.06 to 3.58 Å away), and lies 0.8 Å off the site. At a charge of +1, with five unpaired electrons and 88% of the atoms' spin on one Fe, it has 5 O at 1.93 to 2.03 Å, where Sr had 12 O at 2.76 Å (of which 7 O are now 3.17 to 3.77 Å away), and lies 1.0 Å off the site. At a charge of +2, with six unpaired electrons and 72% of the atoms' spin on one Fe, it has 5 O at 1.94 to 2.07 Å, where Sr had 12 O at 2.76 Å (of which 7 O are now 3.11 to 3.79 Å away), and lies 1.0 Å off the site. At a charge of −2, with four unpaired electrons and 63% of the atoms' spin on one Fe, it has 4 O at 2.06 Å, where Sr had 12 O at 2.76 Å (of which 8 O are now 2.98 to 3.66 Å away), and lies 1.0 Å off the site.", "The defect's own relaxation in DD-RSH-CAM gained 0.60 eV at +2, 0.11 eV at +1, 0.22 eV at 0, 0.64 eV at −1 and 4.95 eV at −2.", "At a charge of 0 the defect can capture a hole from the valence-band top, which frees 2.84 eV. The atoms then move, by 2.4 amu^½ Å in mass-weighted distance, and give 1.37 eV to phonons, so the emission peaks at 1.47 eV. Of that relaxation, 0.43 eV is the correction for the cell's size, mostly for the ions' polarisation beyond it. The motion and its forces are only those within the cell. By the forces that set off that motion, the phonons' mean energy is 60 meV, and so the Huang–Rhys factor is 23. That makes the band 0.68 eV wide at half its height in the cold, and 0.75 eV at 300 K. The two states' parabolas cross 0.40 eV up, which is the classical barrier to capture without light. Any error in DD-RSH-CAM's gap passes into these energies. The two charges' structures weren't found in matching places and orientations, and copies that are alike in the crystal can differ in energy in this supercell at its one k-point. So the final state was relaxed again from its copy nearest the initial structure, and ended 0.10 eV higher. The forces lead towards that copy, so the relaxation and distance above are to it. Stiff modes rule the phonons' mean energy, so the Huang–Rhys factor is a lower bound. This isn't the light of a transition within Fe's own d or f shells, which wasn't calculated. This hybrid's light, as it's calculated here, wasn't checked against measurement.", "Where Fe has a partly filled d or f shell, its levels are less sure, since its starting structures and spins come from semilocal functionals, and a hybrid too can misplace such a shell.", "The search can miss holes that are trapped on separate anions, and the hybrid was given a further start for them only where its notes say so, on one choice of atoms. So a state with several holes may lie lower than any here, by some tenths of an eV or more, which would move or add levels on the valence band's side."]}, "run_times": ["HSE06 single point, with a search for lower states, in our DFT code, 2 runs (60 atoms): 207 to 247 s each on 8 vCPUs (AMD EPYC).", "HSE06 relaxation, with a search for lower states, in our DFT code, 10 runs (60 atoms): 83 to 5,305 s each on 8 vCPUs (AMD EPYC, Intel Xeon).", "HSE06 band edges of the host in our DFT code (5 atoms): 6 s on 16 vCPUs (AMD EPYC).", "DD-RSH-CAM single point, with a search for lower states, in our DFT code, 2 runs (60 atoms): 386 to 412 s each on 8 vCPUs (AMD EPYC, Intel Xeon).", "DD-RSH-CAM relaxation, with a search for lower states, in our DFT code, 11 runs (60 atoms): 120 to 11,223 s each on 8 vCPUs (AMD EPYC, Intel Xeon).", "DD-RSH-CAM band edges of the host in our DFT code (5 atoms): 7 s on 16 vCPUs (AMD EPYC).", "HSE06 single point of a reference in our DFT code, 2 runs (1 atoms): 17 to 72 s each on 8 vCPUs (AMD EPYC).", "r²SCAN single point, with a search for lower states, in our DFT code, 5 runs (60 atoms): 43 to 145 s each on 8 vCPUs (AMD EPYC, Intel Xeon).", "r²SCAN single point of a reference in our DFT code, 2 runs (1 atoms): 3 to 8 s each on 8 vCPUs (AMD EPYC)."]}